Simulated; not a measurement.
{"formula": "PbCmV2O8", "space_group": "I-4m2", "property": "band gap", "method": {"name": "HSE06, without phonons or spin–orbit coupling", "program": "dft", "known_error": "We have no test on such magnets, and in our tests on four magnetic dioxides of actinides HSE06 missed the measured gap by 0.3 eV on average."}, "notes": ["The least direct gap is taken within one spin.", "Spin–orbit coupling, which is left out, may narrow or close this gap.", "In our tests on 186 insulators with lead, it took 0.3 eV off the gap in the median, and up to 1.4.", "HSE06 with spin–orbit coupling isn't set up here for magnets.", "Coordinates of k are in the reciprocal axes of the conventional cell.", "The remaining notes are on the crystal's structure and ground state.", "Nearly all the compounds of Cm from which the hull is built are copies of like elements' compounds, so a missing competing phase is likelier than usual.", "Without a U, r²SCAN can turn an insulating oxide or halide with moments into a metal.", "r²SCAN can choose the wrong magnetic order in a metal."], "values": {"band_gap_eV": 0.15, "gap_type": "between opposite spins", "valence_top_at": "zone-boundary point k = (0.5, 0.5, 0.5)", "conduction_bottom_at": "Γ", "least_direct_gap_eV": 1.04, "least_direct_gap_at": "Γ", "band_gap_with_spin_orbit_eV": null}, "structure": {"cell": {"a": 7.283, "c": 6.436}, "sites": [["Pb", "2a", 0, 0, 0], ["Cm", "2c", 0, 0.5, 0.25], ["V", "2b", 0, 0, 0.5], ["V", "2d", 0, 0.5, 0.75], ["O", "8i", 0.1842, 0, 0.6657], ["O", "8i", 0.3214, 0, 0.0768]], "relaxed_in": "r²SCAN", "starting_structure": "a guess, made by putting other elements into another crystal's structure, with its cell estimated from like compounds, by learned potentials and a fit to DFT's volumes"}, "ground_state": {"method": "r²SCAN", "program": "dft", "energy_above_hull_meV_per_atom": 75, "band_gap_eV": 0.0, "band_gap_with_spin_orbit_eV": 0.0, "magnetic_order": "ferromagnetic"}, "notes_on_the_results": {"notes": ["The valence top is in the minority spin, and the conduction bottom in the other.", "The remaining notes are on the crystal's structure and ground state.", "The ground state's Fermi level lies about 0.5 eV below a gap of about 2.2 eV, with 1 hole between them for every 12 atoms.", "Spin–orbit coupling takes the ground state's density of states at the Fermi level from 0.14 to 0.34 per eV per atom."]}, "run_times": {"this_property": ["HSE06 single point with band energies, 2 runs (12 atoms, 5×5×5 k-mesh, bands at 4 k-points, spin-polarised): 3.2 to 4.9 min each on 16 vCPUs (Intel Xeon).", "PBEsol+U single point, 2 runs (12 atoms, 3×3×3 k-mesh, spin-polarised): 10 to 11 s each on 4 vCPUs (Intel Xeon).", "PBEsol+U search for the lowest filling of the orbitals (12 atoms, 3×3×3 k-mesh, spin-polarised, light settings): 10 s on 4 vCPUs (Intel Xeon).", "Together these used 2.2 vCPU-hours."]}}